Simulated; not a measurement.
{"formula": "TlLa2ScO6", "space_group": "P2_1/c", "property": "relaxed structure and formation energy", "method": {"name": "r²SCAN", "program": "dft", "known_error": "On oxides and halides in our tests, it missed measured formation enthalpies by 0.07 eV per atom and volumes by 1% on average. Its competing phases and elements may have used any of our builds. Put on one zero, their energies agreed within 0.13 meV per atom in nine of ten, but about one magnetic run in fifty ended in another state."}, "notes": ["A learned potential took the relaxation's first steps, and DFT finished it. No distortion of lower symmetry was looked for, except any that an order of spins or orbitals brings, so the crystal may be unstable against one.", "The values with spin–orbit coupling rest on a further run, with no atom moved. All the others leave it out.", "The hull is built from a list of measured and predicted phases of these elements, in the same method. Most of those were relaxed by a learned potential and then loosely by DFT, which in a few left the potential's cell as it was.", "In our tests the cohesive energies of 22 transition metals missed by 0.4 eV per atom on average, and a compound carries its elements' errors in proportion.", "Without spin–orbit coupling, which lowers free atoms of Tl, Pb, Bi and Po, the cohesive energy is too high.", "A label such as O1 counts that element's sites, in the structure's order.", "Our list of phases has no other structure of this formula, so none was compared.", "The gap in r²SCAN is typically 20 to 30% too narrow, by our tests."], "values": {"formation_energy_eV_per_atom": -3.024, "energy_above_hull_meV_per_atom": 26, "cohesive_energy_eV_per_atom": 6.13, "band_gap_eV": 3.2, "gap_is_direct": false, "least_direct_gap_eV": 3.6, "density_g_per_cm3": 7.27, "volume_Å3_per_atom": 14.24, "magnetic_order": "none", "formation_energy_with_spin_orbit_eV_per_atom": -3.016, "band_gap_with_spin_orbit_eV": 3.2, "least_direct_gap_with_spin_orbit_eV": 3.6, "dimensions_of_bonding": 3, "is_polar": false, "nearest_neighbours_Å": {"Sc–O": 2.09, "Tl–O": 2.26, "La–O": 2.37}, "neighbours": {"Tl": "6 O (4 at 2.26 and 2 at 2.29 Å) [TlO₆ octahedron, angles 86 to 94°]", "La": "8 O at 2.37 to 3.02 Å [1 more O at 3.51 Å]", "Sc": "6 O (2 at 2.09, 2 at 2.11 and 2 at 2.12 Å) [ScO₆ octahedron]", "O1": "1 Sc at 2.09 Å, 1 Tl at 2.26 Å and 3 La (1 at 2.40, 1 at 2.75 and 1 at 2.94 Å)", "O2": "1 Sc at 2.12 Å, 1 Tl at 2.26 Å and 3 La (1 at 2.41, 1 at 2.69 and 1 at 3.02 Å)", "O3": "1 Sc at 2.11 Å, 1 Tl at 2.29 Å and 2 La at 2.37 and 2.49 Å"}, "shortest_distances_of_other_pairs_Å": {"Tl–La": 3.37, "La–Sc": 3.39}, "lowest_mixture_of_other_formulas": [{"formula": "LaScO3", "space_group": "Pnma", "share_of_atoms": 0.5, "formation_energy_eV_per_atom": -3.833, "structure_is_from": "the Materials Project"}, {"formula": "TlLaO3", "space_group": "P6_3/mmc", "share_of_atoms": 0.5, "formation_energy_eV_per_atom": -2.269, "structure_is_from": "our own calculations"}], "energy_above_that_mixture_meV_per_atom": 26}, "structure": {"cell": {"a": 5.742, "b": 5.98, "c": 10.079, "beta": 124.62}, "sites": [["Tl", "2a", 0, 0, 0], ["La", "4e", 0.2327, 0.0548, 0.7482], ["Sc", "2d", 0.5, 0, 0.5], ["O", "4e", 0.1467, 0.1876, 0.4423], ["O", "4e", 0.2483, 0.7077, 0.4342], ["O", "4e", 0.3783, 0.0493, 0.261]], "relaxed_in": "r²SCAN", "before_relaxation": {"source": "a calculated one from the Alexandria database", "space_group": "P2_1/c", "cell": {"a": 5.771, "b": 6.018, "c": 10.173, "beta": 124.33}, "sites": [["Tl", "2a", 0, 0, 0], ["La", "4e", 0.2309, 0.0552, 0.7472], ["Sc", "2d", 0.5, 0, 0.5], ["O", "4e", 0.1446, 0.1866, 0.4404], ["O", "4e", 0.2439, 0.7085, 0.4296], ["O", "4e", 0.3857, 0.0544, 0.2628]]}}, "notes_on_the_results": {"notes": ["Through its 6 O, Tl shares faces with 2 La, edges with 4 La, and corners with 2 La and 6 Sc. Through its 8 O, La shares faces with 1 Tl and 1 Sc, edges with 2 Tl, 4 La and 2 Sc, and corners with 1 Tl, 6 La and 1 Sc. Through its 6 O, Sc shares faces with 2 La, edges with 4 La, and corners with 6 Tl and 2 La.", "The formation energy is relative to hcp Tl, double hcp La, hcp Sc (ferromagnetic in r²SCAN, unlike the real metal; the moments lower that metal by about 40 meV per Sc atom) and O₂ molecules.", "No moments survive from a start with parallel spins.", "The band gap is indirect, from the zone-boundary point k = (0.5, 0, 0) to Γ. The least direct gap lies at a point near k = (0.37, 0.37, −0.32). Here k is in the reciprocal axes of the conventional cell."]}, "run_times": {"relaxation_and_ground_state": ["The learned potential PET-MAD, first guess at the structure, which DFT may not use (20 atoms): 12 s on 4 vCPUs (AMD EPYC).", "r²SCAN single point, 2 runs (20 atoms): 15 s (24 k-points) and 34 s (36 k-points, spin-polarised) on 4 vCPUs (Intel Xeon).", "r²SCAN single point (20 atoms, 140 k-points): 20 s on 16 vCPUs (Intel Xeon).", "r²SCAN relaxation (20 atoms, 36 k-points, 4 steps): 10 s on 16 vCPUs (Intel Xeon).", "r²SCAN single point with band energies, 2 runs (20 atoms, 36 k-points): 13 s (bands at 40 k-points) and 25 s (bands at 97 k-points) on 16 vCPUs (Intel Xeon).", "r²SCAN single point with band energies (20 atoms, 36 k-points, bands at 10 k-points): 22 s on 4 vCPUs (Intel Xeon).", "r²SCAN+SOC single point with band energies (20 atoms, 24 k-points, bands at 13 k-points): 9 s on 16 vCPUs (AMD EPYC).", "Together these used 26 vCPU-minutes."]}}